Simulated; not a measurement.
{"fragment": "SiF", "formula": "SiF", "face": "Mo(111)", "about": "Part of a network of reactions for the thermal atomic layer deposition of Mo on itself. The slab was cut from the crystal at rev-vdW-DF2's lattice (a = 3.149 Å), and is 9.7 Å thick, with its lowest 50% of atoms held. In rev-vdW-DF2 its surface energy is 8% above that of the lowest face that was tried, (110). In rev-vdW-DF2's tests of this slab with Cl, CO and an adatom, a finer k-mesh than the energies' moved an energy of adsorption by up to 0.03 eV (1.5%), a wider cell (where the site was the same) by 0.010 eV (0.6%), and more held layers by 0.06 eV (3.7%), where the percentages are of those energies' mean size.", "method": "Plane-wave PAW DFT. rev-vdW-DF2 made the structures and vibrations, from starts that learned potentials proposed, and r²SCAN+rVV10, optB88-vdW and RPBE are single points on those structures. optB88-vdW is close kin to rev-vdW-DF2, so their agreement shows little, and RPBE has no dispersion, so it binds large fragments too weakly. A star marks what is adsorbed. Each fragment is alone in its cell on a clean face, where a film that grows is crowded and rough. Energies are electronic, with no zero-point energy unless they say so. The slab is Mo84, with its lowest 42 atoms held, in a cell of 1.20 nm² by 25 Å, with a dipole correction. Its k-mesh is 2×2 shifted for structures and 3×3 shifted for energies, which are extrapolated from a Gaussian smearing of 0.2 eV. Each energy had a search for lower electronic states. rev-vdW-DF2's also tested for a magnet, and the other methods have spin only where it found one. Free molecules and solids were relaxed in rev-vdW-DF2 too, in cells and meshes of their own, and each method has one cutoff for them and the slab. Atoms count as bonded within 1.22 times the sum of their covalent radii plus 0.1 Å, and hollows of different stacking aren't told apart. Wavenumbers are with the slab held still, so by the reduced mass the stretch of a bond to one of its atoms is too low, by up to about half where that atom is much the lighter.", "search": "The learned potential PET-MAD relaxed 40 starts, which were made by docking it at random sites. It then tried 16 changes to the lowest. Another learned potential relaxed 48 more starts. DFT relaxed 3 of the proposed structures.", "known_errors": ["Against 9 binding energies of H, O and small molecules on Ru, Rh and Ir, derived from measurements, the mean absolute error was 0.33 eV (29% of the mean size) in rev-vdW-DF2, 0.49 (43%) in r²SCAN+rVV10, 0.33 (29%) in optB88-vdW and 0.29 (25%) in RPBE. In rev-vdW-DF2, all of them were too strong. RPBE's error is mostly that of NH₃ and two alkanes, which it binds too weakly or not at all. In rev-vdW-DF2, 7 differences between them of over 0.2 eV (0.61 on average) were 25% off, and 100% had the right sign. So rev-vdW-DF2 missed our pass mark (0.2 eV and 25%, with differences under 50% off and 85% right in sign). Trends between faces are barely tested. No measured case had a halogen, a precursor or a large ligand, or was on Mo or a compound.", "A random 75 early fragments were searched again, about three times as hard and from another seed. In rev-vdW-DF2 that found a state over 0.1 eV lower (3% of a mean formation energy) in 6 of them, by at most 0.8 eV. The larger ones among them had had about 50 to 65 starts on PET-MAD, where later ones have 112."], "first_starts_that_became_something_else_on_PET-MAD": {"F* + Si*": 6}, "formation_energy_eV": {"reaction": "HF(g) + SiH4(g) → SiF* + 2.5 H2(g)", "rev-vdW-DF2": -2.88, "r²SCAN+rVV10": -3.1, "optB88-vdW": -2.78, "RPBE": -2.49, "range": "0.61 eV, 22% of their mean size (0.32 eV without RPBE)", "signs": "agree"}, "in_rev-vdW-DF2": {"bonded": "Si to 7 Mo", "bonds_to_the_slab_Å": {"Si2–Mo(s)": [2.56, 2.72, 2.73, 2.73, 2.97, 2.98, 2.98]}, "own_bonds_Å": {"F1–Si2": 1.65}, "bader_charge_e": -0.5, "bader_charges_e": {"F1": -0.88, "Si2": 0.38}, "work_function_eV": {"clean": 4.27, "with_it": 4.65}, "d_band_centre_of_the_bonded_atoms_when_clean_eV": -0.17, "largest_move_of_a_slab_atom_Å": 0.23, "wavenumbers_cm-1": "85 88 141 143 205 753", "poses_and_their_eV_above_it_on_the_structures_mesh": [["Si to 7 Mo", 0.0], ["F to 1 Mo; Si to 7 Mo", 0.03]], "structure_Å": "F1 0.00 0.00 2.54; Si2 0.02 0.00 0.90; Mo(s) 0.02 0.00 -1.66; Mo(s) 0.84 -2.39 -0.67; Mo(s) 1.68 1.91 -0.67; Mo(s) -2.46 0.48 -0.67; Mo(s) 2.55 -0.49 0.03; Mo(s) -1.67 -1.95 0.03; Mo(s) -0.83 2.44 0.02"}, "doubts": ["Some of these results are doubtful; see the notes after them."], "notes_on_the_results": {"doubts": ["In DFT 1 of its 3 starts didn't stay whole, and the lowest of those became F* + Si*, so this minimum may be a high and short-lived one, whose energy is no guide to how strongly the face binds it."]}, "run_times": ["a search for a fragment's poses with the learned potential PET-MAD (86 atoms): 444 s on 16 vCPUs (Intel Xeon).", "relaxations with a learned potential, and not DFT (86 atoms): 6 s on one shared H100.", "rev-vdW-DF2 relaxation of a slab, 4 runs (84 to 86 atoms): 71 to 189 s each on 16 vCPUs (AMD EPYC, Intel Xeon).", "rev-vdW-DF2 single point on a slab, with a search for lower electronic states, 4 runs (84 to 86 atoms): 55 to 1,515 s each on 16 vCPUs (AMD EPYC, Intel Xeon).", "r²SCAN+rVV10 single point on a slab, with a search for lower electronic states, 2 runs (84 to 86 atoms): 183 to 564 s each on 16 vCPUs (AMD EPYC).", "optB88-vdW single point on a slab, with a search for lower electronic states, 2 runs (84 to 86 atoms): 81 to 190 s each on 16 vCPUs (AMD EPYC, Intel Xeon).", "RPBE single point on a slab, with a search for lower electronic states, 2 runs (84 to 86 atoms): 92 to 168 s each on 16 vCPUs (AMD EPYC, Intel Xeon).", "rev-vdW-DF2 force constants of an adsorbate by finite differences in the DFT code (86 atoms): 283 s on 16 vCPUs (AMD EPYC)."]}